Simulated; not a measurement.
{"formula": "NaCuC2", "space_group": "P4/mmm", "property": "lattice thermal conductivity", "of": {"temperature_K": 600}, "method": {"name": "the phonons' Boltzmann equation with three-phonon, four-phonon and isotope scattering, and wave-like tunnelling between branches, on forces from r²SCAN", "program": "The DFT code, phono3py 4.13 and FourPhonon 1.3, with our own scripts for the force constants", "known_error": "In our tests near 300 K, some in PBEsol, crystals that were too anharmonic for this method or had imaginary modes came out at 0.3 to 4 times the measured value."}, "notes": ["The crystal is taken as perfectly ordered, and any mixing of its elements on one kind of site, as in a solid solution, would usually lower the conductivity, and greatly if their masses differ widely.", "Wavevectors q are in the reciprocal axes of the conventional cell.", "The remaining notes are on the crystal's structure and ground state.", "In an intermetallic compound, boride, carbide or silicide of a transition metal, the gap in r²SCAN can be too wide as well as too narrow."], "caution": "Some of these results are doubtful; see the notes after them.", "values": {"conductivity_W_per_m_K": null}, "structure": {"cell": {"a": 3.725, "c": 4.913}, "sites": [["Na", "1a", 0, 0, 0], ["Cu", "1d", 0.5, 0.5, 0.5], ["C", "2h", 0.5, 0.5, 0.1266]], "relaxed_in": "r²SCAN", "starting_structure": "a calculated one from the Materials Cloud three-dimensional crystals database, as copied in the data set Massive Atomic Diversity"}, "ground_state": {"method": "r²SCAN", "program": "dft", "energy_above_hull_meV_per_atom": 283, "magnetic_order": "none"}, "notes_on_the_results": {"notes": ["The conductivity isn't settled, since the calculation gives its phonons a mean width of 19.3% of their frequencies, counting none as over 100%, which is too wide for the method, whose limit is 8%. That width may be the method's error, since the crystal has stiff bonds, with phonons up to 1996 cm⁻¹, and where such bonds swing, as in a molecular ion, this method can overstate four-phonon scattering. Without four-phonon scattering, whose calculated rates are unsure once they are so high, the mean width would be 5.0%. The fitted force constants give no imaginary phonon.", "The solution itself came to 5.19 W/(m K), as a mean over directions. That and the figures below may be far off, and count as no values. In our tests, crystals that were too anharmonic mostly came out at 0.4 to 0.9 times their measured conductivities, but CuI at 4 times. The force constants were fitted to the forces in 96 randomly displaced supercells, with Born charges found by perturbation theory with r²SCAN.", "By direction, the solution came to 0.94 W/(m K) in the plane of a and b, and 13.7 along c.", "The heat capacity is 2.17 MJ/(m³ K). In displacements as large as classical thermal motion's, the cubic forces are 24% of the harmonic ones. The strongest bonds set that figure, which says little of a loosely held atom. Over all the modes, most of which carry little heat, the phonons' widths are on average 19.3% of their frequencies, and would be 5.0% without four-phonon scattering. Four-phonon collisions make 34% of the scattering of those that carry the heat.", "Half of the heat is carried by phonons below 151 cm⁻¹, and nine tenths below 268, in a spectrum that reaches 1996 and whose widest gap runs from 658 to 1966. Half is carried by free paths of over 7.6 nm, in modes that hold 3.4% of the heat capacity. Half is carried by phonons that are faster than 9.1 km/s, and half by those that live longer than 0.70 ps. These medians follow whichever modes still carry the heat, so more scattering can raise them. Those figures are of the mean over directions. In the worst one, half of the heat is carried by modes that hold 0.42% of the heat capacity, and the carriers' velocities have a median component that way of 1.6 km/s, and their lifetimes a median of 3.2 ps. In the best, those are 2.2%, 9.9 km/s and 0.67 ps.", "By frequency, in steps of 50 cm⁻¹ from zero, the shares of the heat are 8, 39, 3, 20, 18, 7 and 5%, with 1% above 350. By branch, counted from the lowest at each wavevector, the first 6 carry 5, 11, 14, 35, 3 and 19%, and the other 6 together 12%.", "These are the 8 modes with the largest shares of the heat on this mesh of 3,757 wavevectors, each with its number of equivalent wavevectors, its frequency, speed and lifetime, and their joint share: branch 4 at q = (8/17, 7/17, 1/13), ×16, 82 cm⁻¹, 13 km/s, 1.9 ps, 2.0%; branch 4 at q = (8/17, 6/17, 1/13), ×16, 83 cm⁻¹, 12 km/s, 2.0 ps, 1.9%; branch 3 at q = (2/17, 1/17, 1/13), ×16, 64 cm⁻¹, 9.2 km/s, 3.3 ps, 1.9%; branch 3 at q = (1/17, 0, 1/13), ×8, 63 cm⁻¹, 9.9 km/s, 3.5 ps, 1.5%; branch 4 at q = (8/17, 5/17, 1/13), ×16, 84 cm⁻¹, 11 km/s, 1.8 ps, 1.4%; branch 3 at q = (3/17, 1/17, 1/13), ×16, 66 cm⁻¹, 8.1 km/s, 3.2 ps, 1.4%; branch 3 at q = (1/17, 1/17, 1/13), ×8, 63 cm⁻¹, 9.6 km/s, 3.3 ps, 1.2%; branch 3 at q = (1/17, 0, 0), ×4, 22 cm⁻¹, 4.0 km/s, 27 ps, 1.1%. The modes nearest Γ also stand for the longer waves that the mesh misses, so their shares, and those of the lowest frequencies, depend on the mesh. The four-phonon rates are sampled at random, so the lifetime and share of a mode that is scattered mostly that way can be far off.", "It would be 94% higher without four-phonon scattering, 1% higher with one isotope of each element, and 5% lower by relaxation times, which treat every collision as resisting the flow. The rise without four-phonon scattering is more than those collisions' share suggests, partly since it rests on modes with little other scattering, which are sampled coarsely. Tunnelling between modes gives 9% of it, or 0.48 W/(m K), which is left out of the shares of the heat above. Our own correction for the longest sound waves, which phono3py's mesh samples poorly, gives 2% of the conductivity. In grains of 100 nm, whose walls scatter every phonon, it is 4.70 W/(m K), or 91% as much. That includes 0.48 W/(m K) of tunnelling, which was calculated again with the walls' scattering added to the modes' widths. Of the heat in those grains, tunnelling aside, half is carried below 151 cm⁻¹ and nine tenths below 269, and the lowest three branches carry 27%. With tunnelling, the conductivity within such a grain is 0.78 W/(m K) along a, 0.78 along b and 12.5 along c. Tunnelling isn't calculated again for the mean values without four-phonon scattering and with one isotope of each element, but is held at 0.48 W/(m K).", "By the fitted force constants, the lowest optical mode at Γ is 99 cm⁻¹, moving the atoms mostly along c, with 79% of its kinetic energy on Na and 16% on Cu; and the lowest mode of the waves that double the cell, at M, is 33 cm⁻¹, moving the atoms mostly along c, with 72% of its kinetic energy on Cu and 28% on C. Under 40 cm⁻¹ the fit can be off by tens of cm⁻¹, and can hide a weak instability. A mode can be low because its atoms are heavy, so these shares needn't show which atom is held most loosely.", "At 600 K its phonons are strongly damped. Heat then also shifts their frequencies, which is left out, and can change the value by a third or more. The widths and the four-phonon share may be too high, and the conductivity too low, since the crystal has stiff bonds, with phonons up to 1996 cm⁻¹, and where such bonds swing, as in a molecular ion, this method can overstate four-phonon scattering.", "A separate calculation of its harmonic spectrum, by frozen waves, found no imaginary mode at its own wavevectors."]}, "run_times": {"this_property": ["Drawing of randomly displaced supercells: 1 s on 4 vCPUs (AMD EPYC).", "r²SCAN single point, 96 runs: from 6 s (16 atoms, 18 k-points) to 29 s (32 atoms, 16 k-points) on 4 vCPUs, summing to 26 min.", "r²SCAN single point, 4 runs (32 atoms): from 10 s to 14 s (both of those: 3×3×3 k-mesh) on 16 vCPUs (AMD EPYC), summing to 52 s.", "r²SCAN DFPT permittivity and Born charges with their ground state (4 atoms, 360 k-points, further k-points of its own for the field's response): 22 s on 4 vCPUs (AMD EPYC).", "phono3py and FourPhonon, phonon Boltzmann transport with three-phonon scattering and randomly sampled four-phonon processes, after a fit of force constants to given forces (4 atoms, 3,757 three-phonon q-points): 2.5 min on 16 vCPUs (AMD EPYC).", "Together these used 2.6 vCPU-hours."]}}